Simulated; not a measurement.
{"formula": "BiCu3O2(SeO3)2I", "space_group": "Pmmn", "property": "one free layer's structure and bands, and the energy to peel it off the crystal", "method": {"name": "r²SCAN+rVV10, with HSE06 for the gap that is marked so", "program": "dft", "known_error": "Layers with moments or a Hubbard U are all but untested against measurement, and in our tests of r²SCAN+rVV10 on others its exfoliation energies lay within the wide scatter of measurements for three crystals and 35% under the one measurement for a fourth, the gaps of 11 monolayers were on average a fifth narrower than tunnelling spectra give on a substrate (which itself narrows them), and the ionisation energies of three dichalcogenides were within 0.15 eV of the usual values on a substrate, so that with the narrow gaps their affinities came out 0.4 to 0.6 eV too large, while wide-gap BN's ionisation energy was 1.5 eV too small. Those tests were all without HSE06."}, "notes": ["The layer's other figures leave out spin–orbit coupling.", "The free layer keeps the order of spins that it has within the crystal, and no other was tried.", "The layer was relaxed with about 14 Å of vacuum between its images, keeping its symmetry, and wasn't tested for distortions or unstable vibrations. Its cell is converged to about 0.3% by its stress, with any steps made between relaxations in fixed cells.", "The space group and the ground state are the bulk crystal's, as are the sizes of the errors in the later notes, though their warnings about the method hold for the layer too.", "The remaining notes are on the crystal's structure and ground state.", "Without a U, the gap in r²SCAN+rVV10 of a compound with moments on an open d shell can be several times too narrow.", "r²SCAN+rVV10 can choose the wrong magnetic order, or give one to a crystal that really has none."], "caution": "Some of these results are doubtful; see the notes after them.", "values": {"exfoliation_energy_meV_per_Å2": 40.6, "exfoliation_energy_meV_per_atom": 84, "layer_band_gap_eV": 0.46, "layer_gap_is_direct": false, "layer_least_direct_gap_within_one_spin_eV": 0.63, "layer_valence_top_at": "S", "layer_conduction_bottom_at": "Γ", "layer_band_gap_hse06_eV": 2.37, "layer_band_gap_with_spin_orbit_eV": 0.37, "layer_ionisation_energy_eV": 4.97, "layer_electron_affinity_eV": 4.51, "layer_magnetic_order": "ferromagnetic", "layer_net_moment_μB_per_formula_unit": 3.0, "layer_thickness_between_outermost_nuclei_Å": 5.98, "layer_strain_when_freed_percent": 0.0, "layer_spacing_in_the_crystal_Å": 7.3, "shortest_contact_between_layers_Å": 2.85}, "structure": {"free_layer": {"layer_group_in_its_standard_setting": "pmmn", "cell": {"a": 6.362, "b": 9.709, "gamma": 90.0}, "columns": ["element", "x", "y", "height_Å", "moment_within_its_sphere_μB"], "atoms": [["Bi", 0.25, 0.25, -1.664, 0.0], ["Bi", 0.75, 0.75, 1.664, 0.0], ["Cu", 0.75, 0.75, -1.559, 0.67], ["Cu", 0.0, 0.0, 0.0, 0.67], ["Cu", 0.0, 0.5, 0.0, 0.67], ["Cu", 0.5, 0.0, 0.0, 0.67], ["Cu", 0.5, 0.5, 0.0, 0.67], ["Cu", 0.25, 0.25, 1.559, 0.67], ["Se", 0.75, 0.0542, -2.812, 0.01], ["Se", 0.75, 0.4458, -2.812, 0.01], ["Se", 0.25, 0.5542, 2.812, 0.01], ["Se", 0.25, 0.9458, 2.812, 0.01], ["I", 0.25, 0.75, -1.347, 0.04], ["I", 0.75, 0.25, 1.347, 0.04], ["O", 0.75, 0.6152, -2.988, 0.06], ["O", 0.75, 0.8848, -2.988, 0.06], ["O", 0.5407, 0.0866, -1.757, 0.06], ["O", 0.5407, 0.4134, -1.757, 0.06], ["O", 0.9593, 0.0866, -1.757, 0.06], ["O", 0.9593, 0.4134, -1.757, 0.06], ["O", 0.75, 0.6151, -0.087, 0.23], ["O", 0.75, 0.8849, -0.087, 0.23], ["O", 0.25, 0.1151, 0.087, 0.23], ["O", 0.25, 0.3849, 0.087, 0.23], ["O", 0.0407, 0.5866, 1.757, 0.06], ["O", 0.0407, 0.9134, 1.757, 0.06], ["O", 0.4593, 0.5866, 1.757, 0.06], ["O", 0.4593, 0.9134, 1.757, 0.06], ["O", 0.25, 0.1152, 2.988, 0.06], ["O", 0.25, 0.3848, 2.988, 0.06]], "relaxed_in": "r²SCAN+rVV10"}, "bulk_crystal": {"origin_choice": 2, "cell": {"a": 6.362, "b": 9.709, "c": 7.303}, "sites": [["Bi", "2a", 0.25, 0.25, 0.2436], ["Cu", "2a", 0.25, 0.25, 0.7948], ["Cu", "4c", 0, 0, 0], ["Se", "4e", 0.25, 0.5554, 0.6119], ["I", "2b", 0.25, 0.75, 0.166], ["O", "4e", 0.25, 0.1138, 0.9918], ["O", "4e", 0.25, 0.1176, 0.5915], ["O", "8g", 0.0404, 0.5833, 0.7558]], "relaxed_in": "r²SCAN+rVV10", "starting_structure": "a calculated one from the Materials Project"}}, "ground_state": {"method": "r²SCAN+rVV10", "program": "dft", "energy_above_hull_meV_per_atom": 0, "magnetic_order": "ferromagnetic", "kind_of_order_is_decided_in_this_method": false}, "notes_on_the_results": {"notes": ["Where the edges lie is less sure than the gap, since other valleys may come close.", "In HSE06, by the DFT code, at the same positions and without spin–orbit coupling, the layer's gap is 2.37 eV. The crystal's gap in HSE06 is 2.44 eV.", "In the DFT code's r²SCAN+rVV10, the layer's gap is 0.37 eV with spin–orbit coupling and 0.46 eV without. The gaps alone don't show whether it has inverted the bands. The edges weren't searched for, so the gap with it may be narrower. The run with the coupling was started with the spins along the layer's normal.", "The shortest contact between the crystal's layers is Bi–O, which may be partly a chemical bond, unlike those in the van der Waals crystals of our tests.", "The remaining notes are on the crystal's structure and ground state.", "The magnetic order is undecided, since the lowest states are too close to rank with confidence.", "The gap depends on the order: in r²SCAN+rVV10 and on the same k-points, another state, with opposed spins and no net moment, has a gap that is 0.09 eV wider.", "The ground state's band edges weren't searched for again with spin–orbit coupling, so its gap with that may be too wide."]}, "run_times": {"this_property": ["r²SCAN+rVV10 single point, 12 runs (30 atoms, spin-polarised): from 27 s to 44 s (both of those: 100 k-points) on 16 vCPUs (AMD EPYC), summing to 6.9 min.", "r²SCAN+rVV10 relaxation in a fixed cell, 3 runs (30 atoms, 20 k-points, spin-polarised, cell with vacuum): from 47 s (6 steps) to 65 s (5 steps) on 16 vCPUs (AMD EPYC), summing to 2.7 min.", "r²SCAN+rVV10 single point with band energies, 13 runs (30 atoms, spin-polarised, cell with vacuum): from 44 s (20 k-points, bands at 11 k-points) to 96 s (20 k-points, bands at 29 k-points) on 16 vCPUs (AMD EPYC), summing to 15 min.", "HSE06 single point with band energies, 2 runs (30 atoms, spin-polarised): 74 s (24 k-points, bands at 3 k-points) and 2.2 min (4 k-points, bands at 4 k-points, cell with vacuum) on 32 vCPUs (AMD EPYC).", "r²SCAN+rVV10+SOC single point with band energies (30 atoms, 12 k-points, bands at 18 k-points, cell with vacuum): 2.3 min on 16 vCPUs (AMD EPYC).", "Together these used 9.1 vCPU-hours."]}}